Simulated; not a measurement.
{"film": "amorphous WO₃", "guest": "Sn", "charge": "+4", "method": "Plane-wave PAW DFT in our DFT code, at Γ, in fixed periodic cells with one added atom of the guest. Many starts were proposed by a learned potential, and r²SCAN found every structure here, with a cutoff of 330 eV, coarse grids and a held total spin. Energies are single points at those structures, with a free spin and the program's search for lower electronic states, in r²SCAN, r²SCAN+rVV10 and PBEsol at 570 eV, and in HSE06 and DD-PBE0 at 510 eV. (The cutoffs are smooth, and the program's warnings quote their upper ends, 10% higher.) Another method may prefer another site, spin or path than r²SCAN's. DD-PBE0 is PBE0 with 1/ε∞ of exact exchange, here 0.29. A full shell with a wide gap was tested for a magnetic state only in r²SCAN. There is no spin–orbit coupling, and no thermal or zero-point term. A cell's highest filled and lowest empty Kohn–Sham levels are given where they lie at the guest, shifted for its images, which can put them outside the gap.", "cells": "The film is modelled by 6 periodic cells, with no surface, which were chosen from 7 for a low energy and a wide gap. First the learned potential PET-MAD-S 1.6 quenched them from the melt at a median rate of about 70 K/ps, with springs to keep hot anions from pairing. r²SCAN, in an earlier build of our DFT code, then aged each by keeping whichever of over 100 local disturbances lowered it, and r²SCAN+rVV10 relaxed it to zero stress. The cells that are wide enough to use are open ones, with large voids and many terminal O. This record uses 2 of them.", "check_against_measurements": "This film and charge haven't been checked. In the method's main check, which it missed, singly charged ions' barriers in SiO₂ and As₂Se₃ were about a quarter too low. Six looser comparisons were from 56% too low to 31% too high, and four disputed or doubtful measurements were missed by factors of 2 to 9.", "known_errors": "Cells' barriers scatter by a median 21% of their mean. A missed chain leaves a barrier too high, and a missed site too low. Searched twice as hard from another seed, 11 barriers under 2.8 eV moved by a mean of 7% (37% at worst). Higher ones are usually too high: 11 moved by a mean of 12% (39% at worst), mostly downwards. The RPA, at r²SCAN's structures, differed from 113 full shells' barriers by a mean of 4%, and VASP's r²SCAN from 14 barriers by 1%. In cells four times as large, 9 barriers at charge +1 moved by a mean of 1.4%, and 3 other saddles weren't found again. Real films have rarer and deeper traps, and other defects, than a few small cells do.", "film_alone": {"atoms_in_a_cell": {"O": 81, "W": 27}, "density_g_per_cm3": 5.0, "gap_at_Γ_eV": {"r²SCAN": 2.71, "r²SCAN+rVV10": 2.71, "PBEsol": 2.35, "HSE06": 3.7, "DD-PBE0": 4.81}}, "definitions": "A cell's barrier is the highest top on the lowest chain of hops found that takes the guest from its lowest site to a site at least 10 Å away, and counts from the lowest site. The search, in r²SCAN, pulled the guest from the low sites in many directions, ran elastic bands between some of them, converged the saddles that mattered, and relaxed to both sides of each. The other methods were run only at the first site and r²SCAN's one or two highest tops, so they can miss their own highest. It's that atom's own barrier, with no field and no other defect. The charge is the whole cell's, and the barrier has no correction for its images. The film's strain energy is that of its atoms as they stand, with the guest taken away, over the untouched film. Its lasting change compares the last site with the first, each emptied and relaxed. Two of the film's atoms count as bonded up to 0.33 Å over their covalent radii's sum, unless both are Si, Ge, B or P and they share two or more N, O or C neighbours. A bond is listed as broken or made only if their distance also changes by over 0.5 Å, and a metal's contacts with metals, Si or Ge aren't listed.", "this_charge's_mean_energy_over_the_stablest_at_mid-gap_eV": {"r²SCAN": 0.0, "HSE06": 0.0}, "mean_barrier_eV": {"r²SCAN": 4.01, "r²SCAN+rVV10": 3.97, "PBEsol": 3.75, "HSE06": 4.11, "DD-PBE0": 4.18}, "methods_spread_percent_of_r²SCAN's": 11, "methods_agree_on_the_cells'_order": true, "rates": {"about": "log₁₀ of the rate a second of such a move, from each method's mean barrier, with an assumed prefactor of 10¹³ a second, no field, and the film and the charge unchanged. An error of 0.2 eV is 1.5 powers of ten at 400 °C.", "100 °C": {"r²SCAN": -41.2, "r²SCAN+rVV10": -40.6, "PBEsol": -37.6, "HSE06": -42.5, "DD-PBE0": -43.5, "r²SCAN's_slowest_and_fastest_cells": [-51.5, -30.7]}, "400 °C": {"r²SCAN": -17.0, "r²SCAN+rVV10": -16.7, "PBEsol": -15.1, "HSE06": -17.8, "DD-PBE0": -18.3, "r²SCAN's_slowest_and_fastest_cells": [-22.8, -11.2]}}, "by_cell": {"cell 1": {"search": "4 paths that a learned potential proposed, 775 pulls and 32 bands met 544 sites and 61 converged saddles, in 52,702 force calls, of which the last 9,595 gained little or nothing. It had gone on from a lower site that was found after it first ended.", "barrier_eV": {"r²SCAN": 3.23, "r²SCAN+rVV10": 3.37, "PBEsol": 3.12, "HSE06": 2.94, "DD-PBE0": 3.05}, "r²SCAN": {"lowest_site": {"film's_bonds_changed": {"broken": {"W–O": 14}, "made": {"W–O": 12}}, "neighbours_Å": "O 2.00, O 2.01, O 2.03, O 2.04, O 2.06, O 2.19", "guest's_Bader_charge_e": 2.72, "cell's_moment_μB": 0, "film's_strain_energy_eV": 6.59, "atoms_within_3.6_Å_of_the_guest_xyz": "O -1.95 -0.42 0.07; O -0.11 0.89 -1.80; O 0.30 -0.17 2.00; O 2.03 0.21 -0.10; O 0.27 -1.99 -0.48; O -0.74 1.98 0.58; W 3.42 -0.93 -0.08; W -1.33 1.47 -2.98; W 1.48 -0.90 3.14"}, "highest_top": {"distance_from_the_lowest_site_Å": 6.8, "film's_bonds_changed_since_then": {"broken": {"W–O": 15}, "made": {"W–O": 13}}, "neighbours_Å": "O 1.95, O 1.98, O 2.01, O 2.01, O 2.45", "guest's_Bader_charge_e": 2.58, "cell's_moment_μB": 0, "film's_strain_energy_eV": 7.61, "atoms_within_3.6_Å_of_the_guest_xyz": "O -0.69 0.25 1.80; O 0.36 -1.94 -0.19; O 0.98 1.66 0.56; O 0.84 0.19 -1.82; O -1.51 1.93 0.00; W -0.25 2.15 1.86; O -2.30 -0.30 -2.07; O 2.98 -0.47 1.38; W 2.33 1.13 -2.18"}, "hops": [{"top_eV": 2.83, "top_is": "the highest point of a pull or a band, as no saddle converged", "neighbours_at_the_top_Å": "O 1.95, O 1.98, O 1.98, O 2.01, O 2.10", "next_site_eV": 0.44, "neighbours_there_Å": "O 1.95, O 2.01, O 2.02, O 2.04, O 2.10", "guest_moves_Å": 1.9, "film's_largest_move_Å": 4.6, "lesser_sites_passed": 7}, {"top_eV": 2.22, "top_is": "the highest point of a pull or a band, as no saddle converged", "neighbours_at_the_top_Å": "O 1.91, O 1.96, O 1.99, O 2.04", "next_site_eV": 0.6, "neighbours_there_Å": "O 1.95, O 2.00, O 2.02, O 2.05, O 2.05", "guest_moves_Å": 2.0, "film's_largest_move_Å": 2.2}, {"top_eV": 2.95, "top_is": "the highest point of a pull or a band, as no saddle converged", "neighbours_at_the_top_Å": "O 1.90, O 1.91, O 2.04, O 2.26, O 2.58", "next_site_eV": 0.26, "neighbours_there_Å": "O 1.96, O 1.99, O 2.00, O 2.06, O 2.06", "guest_moves_Å": 2.9, "film's_largest_move_Å": 1.3, "lesser_sites_passed": 1}, {"top_eV": 2.86, "neighbours_at_the_top_Å": "O 1.91, O 1.93, O 1.94, O 2.47, O 2.56", "next_site_eV": 0.76, "neighbours_there_Å": "O 1.94, O 1.95, O 2.01, O 2.03, O 2.20", "guest_moves_Å": 4.1, "film's_largest_move_Å": 2.6, "lesser_sites_passed": 11}, {"top_eV": 3.23, "top_is": "the highest point of a pull or a band, as no saddle converged", "neighbours_at_the_top_Å": "O 1.95, O 1.98, O 2.01, O 2.01, O 2.45", "next_site_eV": 1.17, "neighbours_there_Å": "O 1.95, O 2.00, O 2.02, O 2.07, O 2.12", "guest_moves_Å": 0.4, "film's_largest_move_Å": 1.2}, {"top_eV": 3.12, "top_is": "the highest point of a pull or a band, as no saddle converged", "neighbours_at_the_top_Å": "O 1.93, O 1.98, O 2.00, O 2.19, O 2.26", "next_site_eV": 2.37, "neighbours_there_Å": "O 1.83, O 2.10, O 2.11, O 2.21, O 2.28", "guest_moves_Å": 4.5, "film's_largest_move_Å": 4.4, "lesser_sites_passed": 3}], "film's_bonds_changed_at_the_end": {"broken": {"W–O": 20}, "made": {"W–O": 17}}, "lasting_change_in_the_film_eV": -1.26}}, "cell 2": {"search": "8 paths that a learned potential proposed, 341 pulls and 7 bands met 310 sites and 27 converged saddles, in 25,282 force calls, of which the last 10,035 gained little or nothing.", "barrier_eV": {"r²SCAN": 4.78, "r²SCAN+rVV10": 4.56, "PBEsol": 4.37, "HSE06": 5.27, "DD-PBE0": 5.32}, "r²SCAN": {"lowest_site": {"film's_bonds_changed": {"broken": {"W–O": 20}, "made": {"W–O": 15}}, "neighbours_Å": "O 2.00, O 2.01, O 2.03, O 2.09, O 2.11, O 2.25", "guest's_Bader_charge_e": 2.7, "cell's_moment_μB": 0, "film's_strain_energy_eV": 6.5, "atoms_within_3.6_Å_of_the_guest_xyz": "O 0.89 1.78 0.10; O 0.44 -0.52 -1.90; O -0.81 -1.81 0.46; O 1.78 -0.50 0.96; O -1.51 0.64 1.33; O -1.50 1.24 -1.12; W -2.67 1.74 0.54; O 2.62 -1.83 -1.36"}, "highest_top": {"distance_from_the_lowest_site_Å": 5.4, "film's_bonds_changed_since_then": {"broken": {"W–O": 6}, "made": {"W–O": 9}}, "neighbours_Å": "O 1.93, O 1.95, O 2.00, O 2.08, O 2.18", "guest's_Bader_charge_e": 2.58, "cell's_moment_μB": 0, "film's_strain_energy_eV": 8.68, "atoms_within_3.6_Å_of_the_guest_xyz": "O -1.89 -0.29 -0.31; O 1.09 -1.11 -1.17; O 0.62 1.68 -0.87; O -0.26 -0.93 1.84; O 1.04 1.16 1.54; O -0.79 -0.33 -2.77; O -1.77 1.00 2.21; W -0.01 0.88 2.93; W -2.16 -1.37 1.71; O 2.84 -0.93 1.25; W -2.38 0.40 -2.27; W 1.12 -1.11 -3.02"}, "hops": [{"top_eV": 3.7, "top_is": "the highest point of a pull or a band, as no saddle converged", "neighbours_at_the_top_Å": "O 1.91, O 1.97, O 1.97, O 1.98, O 2.46", "next_site_eV": 1.67, "neighbours_there_Å": "O 1.99, O 2.02, O 2.04, O 2.10, O 2.15, O 2.16", "guest_moves_Å": 4.9, "film's_largest_move_Å": 3.6, "lesser_sites_passed": 7}, {"top_eV": 4.78, "top_is": "the highest point of a pull or a band, as no saddle converged", "neighbours_at_the_top_Å": "O 1.93, O 1.95, O 2.00, O 2.08, O 2.18", "next_site_eV": 1.41, "neighbours_there_Å": "O 2.01, O 2.02, O 2.03, O 2.10, O 2.11, O 2.12", "guest_moves_Å": 1.8, "film's_largest_move_Å": 1.3}, {"top_eV": 4.48, "top_is": "the highest point of a pull or a band, as no saddle converged", "neighbours_at_the_top_Å": "O 1.90, O 1.92, O 1.97, O 2.31", "next_site_eV": 2.15, "neighbours_there_Å": "O 2.02, O 2.03, O 2.04, O 2.05, O 2.11, O 2.25", "guest_moves_Å": 3.5, "film's_largest_move_Å": 2.8, "lesser_sites_passed": 8}, {"top_eV": 4.62, "top_is": "the highest point of a pull or a band, as no saddle converged", "neighbours_at_the_top_Å": "O 1.92, O 2.06, O 2.06, O 2.15, O 2.23, O 2.28", "next_site_eV": 2.11, "neighbours_there_Å": "O 2.01, O 2.01, O 2.03, O 2.03, O 2.04", "guest_moves_Å": 1.9, "film's_largest_move_Å": 2.7, "lesser_sites_passed": 2}, {"top_eV": 4.07, "top_is": "the highest point of a pull or a band, as no saddle converged", "neighbours_at_the_top_Å": "O 1.94, O 1.98, O 1.98, O 1.99", "next_site_eV": 1.22, "neighbours_there_Å": "O 1.97, O 2.01, O 2.01, O 2.05, O 2.09", "guest_moves_Å": 1.4, "film's_largest_move_Å": 2.3, "lesser_sites_passed": 2}, {"top_eV": 4.53, "top_is": "the highest point of a pull or a band, as no saddle converged", "neighbours_at_the_top_Å": "O 1.95, O 1.98, O 2.01, O 2.06, O 2.10", "next_site_eV": 2.9, "neighbours_there_Å": "O 1.97, O 1.99, O 2.04, O 2.09, O 2.10", "guest_moves_Å": 3.8, "film's_largest_move_Å": 3.3, "lesser_sites_passed": 6}], "film's_bonds_changed_at_the_end": {"broken": {"W–O": 14}, "made": {"W–O": 15}}, "lasting_change_in_the_film_eV": 0.5}}}, "doubts": ["Some of these results are doubtful; see the notes after them."], "notes_on_the_results": {"doubts": ["The highest top in cell 1 is the highest point of a pull or a band, as no saddle converged, so it's rough, and more often too high than too low.", "In the single step over the highest top in cell 1, one of the film's atoms moves 1.2 Å, and the guest only 0.4 Å. That may be what frees the guest, or a lower chain may avoid it.", "The highest top in cell 2 is the highest point of a pull or a band, as no saddle converged, so it's rough, and more often too high than too low."]}, "run_times": ["further relaxations at one charge, in r²SCAN at the searches' cutoff, in our DFT code, 2 runs (109 atoms): 163 to 168 s each on one H100.", "a stretch of the search for hops, in r²SCAN at the searches' cutoff, in our DFT code, 8 runs (109 atoms): 381 to 1,899 s each on one H100.", "searches for saddles and their ends with a learned potential, and not DFT, 6 runs (109 atoms): 816 to 1,159 s each on one shared H100.", "relaxations of the film with the guest taken out, in r²SCAN at the searches' cutoff, in our DFT code, 3 runs (108 atoms): 774 to 1,395 s each on 4 vCPUs (AMD EPYC 9755).", "single points in r²SCAN, with the search for lower states, in our DFT code, 9 runs (108 to 109 atoms): 207 to 1,333 s each on 8 vCPUs (AMD EPYC 9755).", "saddles from proposed paths, in r²SCAN at the searches' cutoff, in our DFT code, 2 runs (109 atoms): 175 to 178 s each on one H100.", "single points in r²SCAN, then r²SCAN+rVV10, then PBEsol, with the search for lower states, in our DFT code, 6 runs (109 atoms): 210 to 445 s each on 8 vCPUs (AMD EPYC 9755).", "single points in HSE06, then DD-PBE0, with the search for lower states, in our DFT code, 6 runs (109 atoms): 21 to 36 s each on one H100."]}